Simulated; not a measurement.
{"formula": "Rb2Mg(SO4)2·6H2O", "space_group": "P2_1/c", "property": "Bader charges", "method": {"name": "r²SCAN, with Bader's analysis of the density", "program": "our DFT code", "known_error": "In our tests on over 100 crystals, our DFT code's and VASP's mean charges of an element differed by 0.01 e in the median, and by about 0.3 e at most, in perchlorates, where our DFT code's match a calculation with all the electrons."}, "notes": ["Sites are numbered by element in the order of the structure's list, and are given only where an element's atoms differ by 0.05 e or more.", "A Bader charge is not an oxidation state: in a salt it's usually smaller, and in an alloy it also counts how the atoms share the space.", "Our own script averages the atoms' charges, and gives any maximum of the density on a bond between two like atoms of a non-metal or metalloid to those atoms.", "The remaining notes are on the crystal's structure and ground state.", "The gap in r²SCAN is typically 20 to 30% too narrow, by our tests."], "structure": {"cell": {"a": 6.225, "b": 12.394, "c": 9.177, "beta": 105.71}, "sites": [["Rb", "4e", 0.3431, 0.1512, 0.629], ["Mg", "2a", 0, 0, 0], ["H", "4e", 0.0129, 0.6868, 0.6485], ["H", "4e", 0.0755, 0.5975, 0.7729], ["H", "4e", 0.087, 0.1272, 0.2426], ["H", "4e", 0.3191, 0.0933, 0.2155], ["H", "4e", 0.3269, 0.6427, 0.5257], ["H", "4e", 0.3417, 0.5602, 0.4011], ["S", "4e", 0.2726, 0.6384, 0.0975], ["O", "4e", 0.0169, 0.1113, 0.8307], ["O", "4e", 0.0601, 0.6765, 0.1249], ["O", "4e", 0.1625, 0.1105, 0.1647], ["O", "4e", 0.2268, 0.5748, 0.9564], ["O", "4e", 0.2955, 0.5673, 0.4945], ["O", "4e", 0.3945, 0.5688, 0.2253], ["O", "4e", 0.4162, 0.7324, 0.0887]], "relaxed_in": "r²SCAN", "starting_structure": "a calculated one from the Materials Project"}, "values": {"mean_charges_e": {"Rb": 0.91, "Mg": 1.78, "H": 0.64, "S": 4.06, "O": -1.39}, "charges_of_unlike_sites_e": {"O1": -1.32, "O2": -1.44, "O3": -1.31, "O4": -1.44, "O5": -1.32, "O6": -1.43, "O7": -1.44}, "mean_basin_volumes_Å3": {"Rb": 27.2, "Mg": 4.6, "H": 1.7, "S": 3.6, "O": 17.9}}, "ground_state": {"method": "r²SCAN", "program": "our DFT code", "energy_above_hull_meV_per_atom": 0, "magnetic_order": "none"}, "run_times": {"this_property": ["Our DFT code, r²SCAN single point with Bader charges (62 atoms, 60 k-points): 47 s on 16 vCPUs (Intel Xeon)."]}}